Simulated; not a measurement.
{"formula": "Ca4IrPt", "space_group": "C2/c", "property": "electric field gradients and quadrupole couplings", "method": {"name": "r²SCAN", "program": "dft", "known_error": "These runs use's own PAW data, which differ from the ground state's."}, "notes": ["The gradients are for atoms at rest. Vzz is the tensor's principal value of largest size. A coupling is the size of eQVzz/h, for the isotope's tabulated quadrupole moment Q (Stone, IAEA, INDC(NDS)-0833, 2021). A site's number counts its element's sites in the structure's order.", "Spin–orbit coupling is left out, which can move the gradients at and beside Ir and Pt. In our tests it moved some heavy elements' by next to nothing, and Bi's in Bi₂Se₃ by over half.", "We haven't compared a gradient at Pt with measurement, so the known error doesn't cover it."], "caution": "Some of these results are doubtful; see the notes after them.", "structure": {"cell": {"a": 9.123, "b": 13.274, "c": 6.309, "beta": 123.05}, "sites": [["Ca", "8f", 0.1248, 0.1751, 0.0911], ["Ca", "8f", 0.1998, 0.4419, 0.2665], ["Ir", "4e", 0, 0.0026, 0.25], ["Pt", "4e", 0, 0.6374, 0.25]], "relaxed_in": "r²SCAN", "starting_structure": "a calculated one from the Alexandria database"}, "values": {"sites": {"Ca1": {"Vzz_1e21_V_per_m2": -2.03, "asymmetry": 0.7, "isotope": "43Ca", "quadrupole_coupling_size_MHz": 2.0, "highest_NQR_line_MHz": 0.407}, "Ca2": {"Vzz_1e21_V_per_m2": -2.83, "asymmetry": 0.7, "isotope": "43Ca", "quadrupole_coupling_size_MHz": 2.79, "highest_NQR_line_MHz": 0.567}, "Ir": {"Vzz_1e21_V_per_m2": -30.4, "asymmetry": 0.21, "Vzz_axis": "along c (towards a neighbouring Ir)", "isotope": "191Ir", "quadrupole_coupling_size_MHz": 600, "highest_NQR_line_MHz": 302}, "Pt": {"Vzz_1e21_V_per_m2": 9.36, "asymmetry": 0.78}}}, "ground_state": {"method": "r²SCAN", "program": "dft", "energy_above_hull_meV_per_atom": 12, "magnetic_order": "none"}, "notes_on_the_results": {"notes": ["By Löwdin's projections in the DFT code, Ir's d orbitals hold 8.36 electrons, and dxy + dx²−y² − (dxz + dyz)/2 − dz² is +0.14, with z along the axis of Vzz. These counts move charge from anions to cations, so they compare only between sites with like neighbours, and to about 0.03 electron. A positive imbalance makes Vzz more positive, but uneven p orbitals, which aren't counted, often outweigh it.", "The gradient at Pt is what is left of large parts that cancel.", "The gradient at Ir is less sure than the known error says.", "At Ca1, Ca2 and Pt, a coarser mesh of k-points may change the gradient by up to a quarter, or by 0.04 × 10²¹ V/m² where it is small."]}, "run_times": {"this_property": ["r²SCAN single point with electric field gradients (12 atoms, 640 k-points): 4.7 min on 4 vCPUs (Intel Xeon).", "r²SCAN single point with electric field gradients on a coarser k-mesh as a check (12 atoms, 288 k-points): 70 s on 4 vCPUs (Intel Xeon).", "r²SCAN single point (12 atoms, 288 k-points): 20 s on 16 vCPUs (AMD EPYC).", "Together these used 29 vCPU-minutes."]}}